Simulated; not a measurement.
{"formula": "Ca3Ti2O7", "space_group": "Cmc2_1", "property": "orbital make-up of the electronic states", "method": {"name": "r²SCAN, with Löwdin's projections of the states", "program": "our DFT code", "known_error": "In our tests on 61 crystals, our DFT code and VASP agreed within 0.05 eV on a centre and 1 point on a share nine times in ten, but another choice of orbitals often changes a share by 10 to 60% of itself, and typically moves a centre by 0.1 eV, or by 0.3 for an early metal's d and 0.7 for a metal's p."}, "notes": ["Our DFT code projects the states on free atoms' orbitals, made orthogonal by Löwdin's method, and our own script averages over energy, so counts and shares are approximate.", "A shell's centre is the mean energy of the middle 80% of its filled states, over all its element's atoms, and its marks are the means around their 10% and 90% points. Its count includes its share of the bonds, so a formally empty shell has one too.", "What a shell has below the lowest energy that is counted, as in the 2s bands of N, O and F, is left out, so its count can be short.", "Energies are from the valence-band top, and states are counted down to −12 eV. A shell may have gaps between its marks, so its centre is a mean and needn't be a level. Weight in a distant band can pull a mark far out, and the centre too.", "The shares of the highest filled and the lowest empty state are means over any states that are degenerate with them. Those within 0.3 eV can differ, since a flatter band nearby can outweigh that state.", "The rest of the states lies in shells that aren't named, such as most elements' outer s, or in no orbital, as between the atoms. Most metals' empty p shells aren't projected on, so their neighbours' counts and shares take in part of that weight.", "The empty d shell of Ca is projected on for the shares, and not for the counts.", "The d shell of Ca is wide enough to take in part of the neighbours' states, so its weight in the filled states can be too high.", "The remaining notes are on the crystal's structure and ground state.", "The gap in r²SCAN is typically 20 to 30% too narrow, by our tests."], "values": {"filled_shells": {"Ti 3d": {"electrons_per_atom": 2.0, "centre_eV": -2.95, "lower_mark_eV": -3.9, "upper_mark_eV": -1.4}, "O 2p": {"electrons_per_atom": 5.1, "centre_eV": -1.82, "lower_mark_eV": -3.6, "upper_mark_eV": -0.3}}, "shares_within_0.3_eV_of_the_valence_band_top_percent": {"O 2p": 95, "Ca 3d": 3, "Ti 3d": 1, "the rest": 2}, "shares_within_0.3_eV_of_the_conduction_band_bottom_percent": {"Ti 3d": 92, "O 2p": 5, "Ca 3d": 2, "the rest": 1}, "shares_of_the_highest_filled_state_percent": {"O 2p": 96, "Ca 3d": 3, "the rest": 1}, "shares_of_the_lowest_empty_state_percent": {"Ti 3d": 94, "Ca 3d": 3, "O 2p": 3}}, "structure": {"cell": {"a": 19.387, "b": 5.406, "c": 5.451}, "sites": [["Ca", "4a", 0, 0.2463, 0], ["Ca", "8b", 0.1876, 0.2415, 0.076], ["Ti", "8b", 0.0996, 0.2499, 0.5438], ["O", "4a", 0, 0.3214, 0.5517], ["O", "8b", 0.0843, 0.0388, 0.2446], ["O", "8b", 0.1121, 0.4601, 0.8241], ["O", "8b", 0.1976, 0.1862, 0.5164]], "relaxed_in": "r²SCAN", "starting_structure": "a calculated one from the Materials Project"}, "ground_state": {"method": "r²SCAN", "program": "our DFT code", "energy_above_hull_meV_per_atom": 11, "magnetic_order": "none"}, "run_times": {"this_property": ["Our DFT code, r²SCAN single point with density of states, 2 runs (24 atoms, 5×5×5 k-mesh, 1,210-point k-mesh for the density of states): 1.9 to 2.1 min each on 16 vCPUs.", "Of these, the runs added for the analysis of the shells used 34 vCPU-minutes.", "Of these, the runs added for the analysis of the band edges used 31 vCPU-minutes."]}}